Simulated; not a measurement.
{"formula": "MgCdTe2", "space_group": "Pmn2_1", "property": "effective masses", "method": {"name": "r²SCAN+rVV10 without spin–orbit coupling or phonons, as the bare bands' conductivity masses, averaged over each edge's carriers at 300 K", "program": "The DFT code and BoltzTraP2 26.3.1", "known_error": "In our tests against HSE06 with spin–orbit coupling, r²SCAN's mean masses were 8% off for the electrons of 12 semiconductors and 13% off for the holes of nine, which were mostly too light."}, "notes": ["A carrier's mass is the harmonic mean over directions.", "The distance to the next band is the least at one k-point, among the states within 0.1 eV of the edge.", "Spin–orbit coupling on its heavy atoms can change the masses markedly.", "The remaining notes are on the crystal's structure and ground state.", "The gap in r²SCAN+rVV10 is typically 20 to 30% too narrow, by our tests.", "With spin–orbit coupling a gap in r²SCAN+rVV10 is usually too narrow, so it needn't be nearer the real one than the gap without."], "structure": {"cell": {"a": 4.587, "b": 7.908, "c": 7.498}, "sites": [["Mg", "2a", 0, 0.0815, 0], ["Cd", "2a", 0, 0.4142, 0.4996], ["Te", "2a", 0, 0.0777, 0.372], ["Te", "2a", 0, 0.4134, 0.8768]], "relaxed_in": "r²SCAN+rVV10", "starting_structure": "a calculated one from the Alexandria database"}, "values": {"electron_mass_mₑ": 0.17, "electron_masses_by_direction_mₑ": {"along a": 0.16, "along c": 0.18, "along b": 0.18}, "electron_density_of_states_mass_mₑ": 0.17, "effective_density_of_conduction_states_at_300_K_per_cm3": 1.7e+18, "conduction_bottom_at": "Γ", "distance_to_the_next_conduction_band_eV": 0.41, "hole_mass_mₑ": 0.79, "hole_masses_by_direction_mₑ": {"along a": 0.41, "along c": 1.3, "along b": 1.6}, "hole_density_of_states_mass_mₑ": 0.98, "effective_density_of_valence_states_at_300_K_per_cm3": 2.4e+19, "valence_top_at": "Γ", "distance_to_the_next_valence_band_eV": 0.0}, "ground_state": {"method": "r²SCAN+rVV10", "program": "dft", "energy_above_hull_meV_per_atom": 3, "magnetic_order": "none"}, "run_times": {"this_property": ["r²SCAN+rVV10 single point with band energies (8 atoms, 45 k-points, bands at 48 k-points): 17 s on 4 vCPUs (AMD EPYC).", "r²SCAN+rVV10 single point with band energies, 5 runs (8 atoms, 45 k-points): from 12 s to 17 s (both of those: bands at 320 k-points) on 16 vCPUs (AMD EPYC), summing to 72 s.", "BoltzTraP2, band interpolation and Boltzmann transport (8 atoms, 6 bands, 461 irreducible k-points): 12 s on 4 vCPUs (Intel Xeon).", "Together these used 21 vCPU-minutes."]}}